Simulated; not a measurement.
{"formula": "Mg2Ir5InB2", "space_group": "P4/mbm", "property": "Mössbauer parameters", "of": {"nucleus": "193Ir"}, "method": {"name": "r²SCAN", "program": "dft", "known_error": "These runs use's own PAW data, which differ from the ground state's."}, "notes": ["Spin–orbit coupling is left out, which can move the gradients at and beside Ir and In. In our tests it moved some heavy elements' by next to nothing, and Bi's in Bi₂Se₃ by over half.", "Where the asymmetry is near 1, the signs and Vzz's axis say little."], "caution": "Some of these results are doubtful; see the notes after them.", "values": {"sites": {"Ir1": {"isomer_shift_mm_per_s": -0.28, "quadrupole_splitting_mm_per_s": -1.57, "Vzz_1e21_V_per_m2": -10.1, "asymmetry": 0.3, "Vzz_axis": "at right angles to c"}, "Ir2": {"isomer_shift_mm_per_s": -0.71, "quadrupole_splitting_mm_per_s": 1.46, "Vzz_1e21_V_per_m2": 8.23, "asymmetry": 0.99}}, "mean_isomer_shift_mm_per_s": -0.62}, "structure": {"cell": {"a": 9.633, "c": 2.96}, "sites": [["Mg", "4g", 0.1775, 0.6775, 0], ["Ir", "2c", 0, 0.5, 0.5], ["Ir", "8j", 0.0713, 0.2241, 0.5], ["In", "2a", 0, 0, 0], ["B", "4g", 0.3776, 0.8776, 0]], "relaxed_in": "r²SCAN", "starting_structure": "a calculated one from the Alexandria database"}, "ground_state": {"method": "r²SCAN", "program": "dft", "energy_above_hull_meV_per_atom": 0, "magnetic_order": "none"}, "notes_on_the_results": {"notes": ["The parameters are for atoms at rest. Velocities are for the γ ray of 73 keV. The splitting has the sign of eQVzz, for the ground level's tabulated quadrupole moment Q of +751 mb (Stone, IAEA, INDC(NDS)-0833, 2021). A site's number counts its element's sites in the structure's order.", "At Ir1, a coarser mesh of k-points changes the quadrupole splitting by 0.29 mm/s.", "At Ir2, a coarser mesh of k-points changes the quadrupole splitting by 0.20 mm/s.", "At Ir2 the asymmetry is so near 1 that the quadrupole splitting and Vzz have no sign.", "By Löwdin's projections in the DFT code, Ir1's d orbitals hold 8.04 electrons, and dxy + dx²−y² − (dxz + dyz)/2 − dz² is +0.32, with z along the axis of Vzz; Ir2's d orbitals hold 8.17 electrons, and dxy + dx²−y² − (dxz + dyz)/2 − dz² is +0.10, with z along the axis of Vzz. These counts move charge from anions to cations, so they compare only between sites with like neighbours, and to about 0.03 electron. A positive imbalance makes Vzz more positive, but uneven p orbitals, which aren't counted, often outweigh it.", "The isomer shift is against Ir metal, from the density at the nucleus by a straight line that is fitted to the measured shifts of 7 sites. So few sites make the known error itself unsure, and five of them are complex ions, which we calculated in salts of our own choice."]}, "run_times": {"this_property": ["r²SCAN single point with electric field gradients (20 atoms, 700 k-points): 2.6 min on 4 vCPUs (Intel Xeon).", "r²SCAN single point with electric field gradients on a coarser k-mesh as a check (20 atoms, 324 k-points): 28 s on 4 vCPUs (Intel Xeon).", "r²SCAN single point (20 atoms, 324 k-points): 34 s on 16 vCPUs (Intel Xeon).", "Together these used 22 vCPU-minutes."]}}